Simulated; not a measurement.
{"formula": "Rb3I2Br", "space_group": "P-3m1", "property": "relaxed structure and formation energy", "method": {"name": "r²SCAN+rVV10", "program": "our DFT code"}, "notes": ["A learned potential took the relaxation's first steps, and DFT finished it. No distortion of lower symmetry was looked for, except any that an order of spins or orbitals brings, so the crystal may be unstable against one.", "The values with spin–orbit coupling rest on a further run, with no atom moved. All the others leave it out. In our tests on six compounds, our DFT code and VASP differed by 0.01 eV per atom on average in the coupling's effect on the formation energy.", "The hull is built from a list of measured and predicted phases of these elements, in the same method. Most of those were relaxed by a learned potential and then loosely by DFT, which in a few left the potential's cell as it was.", "A label such as Rb1 counts that element's sites, in the structure's order.", "The formation energy is relative to bcc Rb, solid I₂ and solid Br₂.", "The gap of a halide in r²SCAN+rVV10 is typically 25 to 35% too narrow, by our tests.", "With spin–orbit coupling a gap in r²SCAN+rVV10 is usually too narrow, so it needn't be nearer the real one than the gap without."], "values": {"formation_energy_eV_per_atom": -1.797, "energy_above_hull_meV_per_atom": 5, "cohesive_energy_eV_per_atom": 2.94, "band_gap_eV": 4.35, "gap_is_direct": true, "least_direct_gap_eV": 4.35, "density_g_per_cm3": 3.58, "volume_Å3_per_atom": 45.64, "magnetic_order": "none", "formation_energy_with_spin_orbit_eV_per_atom": -1.787, "band_gap_with_spin_orbit_eV": 4.05, "least_direct_gap_with_spin_orbit_eV": 4.05, "dimensions_of_bonding": 3, "is_polar": false, "nearest_neighbours_Å": {"Rb–Br": 3.46, "Rb–I": 3.63}, "neighbours": {"Rb1": "6 I at 3.63 Å [RbI₆ octahedron]", "Rb2": "3 Br at 3.46 Å and 3 I at 3.63 Å [RbBr₃I₃ octahedron]", "I": "6 Rb at 3.63 Å", "Br": "6 Rb at 3.46 Å"}, "lowest_mixture_of_other_formulas": [{"formula": "RbI", "space_group": "Fm-3m", "share_of_atoms": 0.667, "formation_energy_eV_per_atom": -1.71, "structure_is_from": "the Materials Project"}, {"formula": "RbBr", "space_group": "Pm-3m", "share_of_atoms": 0.333, "formation_energy_eV_per_atom": -1.985, "structure_is_from": "the Materials Project"}], "energy_above_that_mixture_meV_per_atom": 5}, "structure": {"cell": {"a": 5.052, "c": 12.388}, "sites": [["Rb", "1a", 0, 0, 0], ["Rb", "2d", "1/3", "2/3", 0.3493], ["I", "2d", "1/3", "2/3", 0.8251], ["Br", "1b", 0, 0, 0.5]], "relaxed_in": "r²SCAN+rVV10", "before_relaxation": {"source": "a calculated one from the Open Quantum Materials Database", "space_group": "P-3m1", "cell": {"a": 5.115, "c": 12.815}, "sites": [["Rb", "1a", 0, 0, 0], ["Rb", "2d", "1/3", "2/3", 0.3472], ["I", "2d", "1/3", "2/3", 0.8272], ["Br", "1b", 0, 0, 0.5]]}}, "notes_on_the_results": {"notes": ["The RbBr in the mixture lies 3 meV per atom below its usual form, which is in space group Fm-3m (COD 9009737).", "Another structure of this formula, one from the Materials Project in space group Immm, lies 3 meV per atom above the crystal, which counts as a tie, and has nearly the same volume.", "No moments survive from a start with parallel spins.", "The band gap is direct, at Γ."], "on_the_method": {"known_error": "On compounds with a large volume per atom in our tests, it missed measured formation enthalpies by 0.06 eV per atom and volumes by 1.7% on average. Its competing phases and elements may have used any of our builds. Put on one zero, their energies agreed within 0.13 meV per atom in nine of ten, but about one magnetic run in fifty ended in another state."}}, "run_times": {"relaxation_and_ground_state": ["The learned potential PET-MAD, first guess at the structure, which DFT may not use (6 atoms): 19 s on 4 vCPUs (AMD EPYC).", "Our DFT code, r²SCAN+rVV10 single point, 2 runs (6 atoms): 10 s (36 k-points) and 16 s (50 k-points, spin-polarised) on 4 vCPUs (Intel Xeon).", "Our DFT code, r²SCAN+rVV10 relaxation (6 atoms, 50 k-points, 5 steps): 14 s on 4 vCPUs (Intel Xeon).", "Our DFT code, r²SCAN+rVV10 relaxation (6 atoms, 144 k-points, 2 steps): 5 s on 16 vCPUs (AMD EPYC).", "Our DFT code, r²SCAN+rVV10 single point with band energies, 2 runs (6 atoms, 50 k-points): 8 s (bands at 3 k-points) and 15 s (bands at 51 k-points) on 4 vCPUs (Intel Xeon).", "Our DFT code, r²SCAN+rVV10+SOC single point with band energies (6 atoms, 36 k-points, bands at 7 k-points): 21 s on 4 vCPUs (Intel Xeon).", "Our DFT code, r²SCAN+rVV10+SOC single point with band energies (6 atoms, 36 k-points, with a search for the band edges over many further k-points): 4 s on 16 vCPUs (AMD EPYC).", "Together these used 9.3 vCPU-minutes."]}}